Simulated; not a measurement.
{"formula": "Mg3Al2Si3O12", "space_group": "Ia-3d", "property": "relaxed structure and ground state", "method": {"name": "optB86b-vdW", "program": "VASP 6.6.1", "in_general": "The crystal is relaxed with density functional theory in VASP, a plane-wave PAW code, using optB86b-vdW, a nonlocal van der Waals functional, with spin. DFT starts from a learned potential's guess (PET-MAD or PET-OMat) where that lies near the starting structure, and from the starting structure too where the guess goes far. A few collinear magnetic orders are tried wherever a moment survives, and the relaxation keeps the starting symmetry unless such an order lowers it. All this is at 0 K, for perfectly ordered crystals, without zero-point energy, spin–orbit coupling or a Hubbard U. VASP gives the energies, forces and stresses, and our own optimiser moves the atoms and the cell, with the stress corrected for the finite cutoff."}, "structure": {"cell": {"a": 11.506}, "sites": [["Mg", "24c", 0.125, 0, 0.25], ["Al", "16a", 0, 0, 0], ["Si", "24d", 0.375, 0, 0.25], ["O", "96h", 0.0327, 0.5513, 0.3468]], "relaxed_in": "optB86b-vdW", "starting_structure": "a measured one from the Crystallography Open Database", "before_relaxation": {"space_group": "Ia-3d", "cell": {"a": 11.454}, "sites": [["Mg", "24c", 0.125, 0, 0.25], ["Al", "16a", 0, 0, 0], ["Si", "24d", 0.375, 0, 0.25], ["O", "96h", 0.0329, 0.5503, 0.3467]]}}, "values": {"volume_Å3_per_atom": 9.52, "density_g_per_cm3": 3.52, "formation_energy_eV_per_atom": -3.026, "band_gap_eV": 5.15, "least_direct_gap_eV": 5.21, "magnetic_order": "none"}, "measured": ["Measured at 300 K: a = 11.454 Å (Pavese et al., American Mineralogist 80, 457, 1995; COD 9001685). The relaxed volume is 1.4% larger. In the measured cell, the relaxed fractional coordinates put every atom within 0.02 Å of its measured place."], "notes_on_the_results": {"notes": ["Relaxed Mg₃Al₂Si₃O₁₂: space group Ia-3d, 80 atoms in the primitive cell, 9.52 Å³ per atom, 3.52 g/cm³", "Neighbours: Mg has 8 O (4 at 2.21 and 4 at 2.34 Å). Al has 6 O at 1.90 Å [AlO₆ octahedron]. Si has 4 O at 1.65 Å [SiO₄ tetrahedron, angles 100 to 115°]. O has 1 Si at 1.65 Å, 1 Al at 1.90 Å (Si–O–Al 130°) and 2 Mg at 2.21 and 2.34 Å. The shortest Mg–Si distance is 2.88 Å, Mg–Al 3.22 Å, Al–Si 3.22 Å, Mg–Mg 3.52 Å and Si–Si 3.52 Å.", "Formation energy: −3.026 eV per atom, from hcp Mg (space group P6_3/mmc), fcc Al (space group Fm-3m), Si (space group Fd-3m) and O₂ molecules.", "Magnetism: no moments survive from a start with parallel spins.", "Band gap (optB86b-vdW): 5.15 eV, indirect, from H to Γ. The least direct gap is 5.21 eV, at Γ."]}, "run_times": {"this_calculation": ["The learned potential PET-MAD, first guess at the structure, which DFT may not use (80 atoms): 13 s on 4 vCPUs (Intel Xeon).", "VASP, optB86b-vdW single point, 2 runs (80 atoms): 3.9 min (2×2×2 k-mesh, spin-polarised, light settings) and 4.3 min (3×3×3 k-mesh) on 32 vCPUs.", "The learned potential PET-OMat, finite-difference Hessian to precondition DFT's relaxation (80 atoms): 15 s on 4 vCPUs (AMD EPYC).", "VASP, optB86b-vdW relaxation (80 atoms, 2×2×2 k-mesh, 3 steps): 9.0 min on 32 vCPUs (AMD EPYC).", "VASP, optB86b-vdW single point with band energies (80 atoms, 3×3×3 k-mesh, bands at 34 k-points): 21 min on 32 vCPUs (AMD EPYC).", "Together these used 20 vCPU-hours."]}}